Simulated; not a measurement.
{"title": "Selective deposition: binding and first reactions of Zr(NMe₂)₄ [tetrakis(dimethylamido)zirconium] on a disordered RuO₂ layer on Ru(0001), with 3.8 OH per nm² (a model of ruthenium's native oxide)", "notation": "A star marks what is bound to the surface. NMe₂ is dimethylamido.", "series": [{"series": "Selective deposition: Zr(NMe₂)₄ [tetrakis(dimethylamido)zirconium] on each surface", "what_changes": "the surface"}, {"series": "Selective deposition: each precursor on a disordered RuO₂ layer on Ru(0001), with 3.8 OH per nm² (a model of ruthenium's native oxide)", "what_changes": "the precursor"}], "method": {"slab": "The slab has 3 atomic layers of the metal, of which the lowest is held at the bulk's places, under 16 formula units of RuO₂ that a learned potential cooled from 1400 K. r²SCAN+rVV10 chose the places of three split water molecules, and then relaxed shaken forms and the potential's annealed ones, until 60 further shakes gained under 0.02 eV. For this record DFT relaxed all but the 25 held atoms of the slab's 132 (Ru₉₁H₆O₃₅), in a periodic cell of 13.49 by 13.49 Å at 120° (1.57 nm²) that is 32.5 Å high.", "dft": "Plane-wave PAW DFT, with a cutoff of 540 eV (around which the plane waves fade out), the single k-point (0.25, 0.25), Gaussian smearing of 0.2 eV and a dipole correction. Each gas is one molecule in a box, at the same cutoff. Structures were converged on r²SCAN+rVV10's own forces, to 0.03 eV/Å unless a doubt says otherwise, by our optimiser, in which a learned potential only chooses the next point. Each energy is then a single point with a search for lower electronic states, magnetic ones included. The values in optB88-vdW, rev-vdW-DF2 and RPBE are such single points on r²SCAN+rVV10's structures, and not those methods' own minima or saddles. RPBE has no dispersion term, so can put a state that dispersion binds, as it does a large adsorbed molecule, far too high.", "search_for_poses": "Poses of the whole molecule were proposed by the learned potential PET-MAD-S 1.6.0, the learned potential PET-OMat-S 1.0.0 and another learned potential, from 320 starts and by brief heating. DFT relaxed 6 of the lowest. The bound state is the lowest that stayed whole, of those and of the reactions' own starts, and a lower one may exist.", "search_for_reactions": "The sorts of reaction were chosen by rule, from the molecule's groups and the face's sites. Each was searched with the potential PET-MAD (PET-MAD-S 1.6, learned from r²SCAN without spin), with D3(BJ) added, from many docked starts at a few sites of each kind and from the lowest poses, by climbing from half-made bonds and by driving them. DFT followed the likeliest paths of the likeliest sorts, going by their tops and by how firmly their products are held. A product is its own path's, and a lower one may lie at another site. A saddle has a negative curvature in DFT, and was followed down on both sides. No barrier was searched for between the gas, the bound state and a path's own start. A lower path, or another reaction altogether, may exist.", "warnings": "The optimiser's points go through the program's interface for dynamics, which can warn of a trajectory's energy whenever the search jumps to an unrelated structure. A real change of electronic state at a given structure shows against its single point, and is then listed as a doubt.", "states": "All of these are r²SCAN+rVV10's, unless a key names another method. An atom's number is its place in the cell, and a bonded neighbour is any atom within about 1.3 times the sum of the covalent radii, which at a saddle can be a mere contact. Energies count from the surface before the step, with any arriving gas far away. An imaginary wavenumber is from DFT's curvature along a direction that the optimiser's model gave, so its size is a lower limit. Atoms' moments are Hirshfeld's. Where a molecule has no bound empty level, its LUMO is a state of its box. A d band's centre is taken from 10 eV below the Fermi level to 5 eV above. The dipole is the whole cell's, and is positive where its positive end is on top. Lists of vibrations hold the other atoms still, and so can give a smaller imaginary one. Positions are those of the molecule and the atoms that hold it, with the vacuum along +z."}, "known_errors": ["This method's transition states missed our check against measurements: r²SCAN+rVV10 put 18 of 19, mostly of small molecules on silicon and metals, lower against the gas than experiments do, and was off by 0.38 eV on average (76% of their mean size, or 3.7 decades in a rate at 250 °C), and rev-vdW-DF2 by 0.30 eV (59%). A second check judged r²SCAN+rVV10's mean errors by pass marks that we fixed beforehand. Its measurements are mostly of small molecules, and its desorptions mostly of weakly bound ones, near 200 K. The 55 free-energy barriers to desorption from metals were 22% off, mostly too high, which passes, but is no better than guessing one value for all (rev-vdW-DF2 was 30% off, mostly too low, and misses). Without Au and Ag r²SCAN+rVV10's error is 32%, which would miss. The 31 on bare oxides and graphite were 18% off, which passes (rev-vdW-DF2 was 29% off, and misses). The 20 prefactors of desorption were 1.5 decades off, mostly too high, which only just passes, but is no better than guessing one value for all. The 16 free-energy barriers to a first reaction on metals were 26% off, mostly too low, which misses (rev-vdW-DF2 was 26% off, mostly too low, and misses). The 14 free-energy barriers to a layer's decomposition on metals were 51% off, mostly too high, which misses, and is no better than guessing one value for all (rev-vdW-DF2 was 50% off, and misses). The worst was four times too high, in a perfect layer that left its fragments no free site, and 3 more layers gave no value. The 10 chances that a precursor reacts at a collision were 4.2 decades off, too high in 8, which misses, and is no better than guessing one value for all (rev-vdW-DF2 was 4.0 decades off, too high in 8, and misses). About half of those references are our estimates from the dose that saturates a face, whereas the calculation is for its best site. The 12 chances that H₂ or CH₄ reacts at a collision with a metal were 1.6 decades off, too high in 12, which passes (rev-vdW-DF2 was 1.0 decades off, too high in 10, and passes). The 43 full layers' densities were 27% off, which misses. On metals the outcome was right for 42 of 43 molecules that react on heating, and 18 of 27 that leave whole, which misses. Another 5 of its slowest cases hadn't ended. No rate was checked for a precursor of Mo, Ru or Hf, on a native oxide, or for any precursor on a layer.", "In r²SCAN+rVV10, 39 bound states moved by 0.02 eV on average (1% of the binding), and by 0.2 eV at most. The tops of 34 fastest reactions moved by 0.11 eV (11% of the barrier): four were lower by 0.1 to 0.5 eV, and three were higher, the worst by 0.8 and 1.2 eV. Once a slower reaction's top fell by 0.5 eV, which made it the fastest. Both searches share their potentials and their rules for sites, so they can miss the same path.", "Outside the rates, energies are electronic ones, extrapolated to no smearing, with no zero-point, thermal or entropy terms and no spin–orbit coupling. They hold for this slab and coverage, and the slab's size wasn't varied for this case.", "The face is one ideal slab, without steps, defects or impurities other than any that its description names, and it carries one such molecule in each cell.", "These are calculated steps on ideal slabs, and no forecast of whether or where a film grows, even where the methods agree. A rule that we built on such steps called 22 of 50 published cases of selective deposition rightly (44%), where always saying “no selectivity” gets 25."], "doubts": ["Some of these results are doubtful; see the notes after them."], "binding": {"value": {"quantity": "adsorption energy, which is negative where it binds. With its sign turned it's the barrier to desorption, if none lies in the way of adsorption", "eV": {"r²SCAN+rVV10": -3.88, "optB88-vdW": -3.48, "rev-vdW-DF2": -3.1, "RPBE": -0.39}, "agreement": "The slab's 3 methods with dispersion agree on the sign, and span 0.78 eV, or 20% of r²SCAN+rVV10's value. RPBE, without dispersion, has the same sign as r²SCAN+rVV10."}, "relaxed_poses_above_the_lowest_in_r²SCAN+rVV10_eV": "0.00, 0.00, 0.00, 0.18, 0.38 (it reacted), 0.40 (it reacted). These are the relaxations' own energies, before any search for a lower magnetic state.", "held_by": "1 bond between its Zr and the face's O and 2 bonds between its N and the face's Ru", "shortest_distances_Å": {"its Zr to the face's O": 2.17, "its N to the face's Ru": 2.06}, "its_most_stretched_bond": "Zr–N, by 11%", "states": {"the surface alone": {"bonded_neighbours_Å": {"Ru91": "O108 1.83, O111 1.87, O113 1.96, O117 1.97, O81 2.02", "O111": "Ru118 1.87, Ru91 1.87"}, "bader_charges_e": {"Ru91": 1.76, "O111": -0.8}, "moments_muB": {"cell": -3.83, "Ru91": -0.2, "O111": 0.0}, "work_function_eV": 5.54, "d_band_centres_from_the_fermi_level_eV": {"Ru91": -1.73}, "cell's_moment_by_method_muB": {"r²SCAN+rVV10": 3.8, "rev-vdW-DF2": 0.0, "optB88-vdW": 0.0, "RPBE": 0.4}, "dipole_e_Å": -0.24}, "the free molecule": {"bonded_neighbours_Å": {"Zr133": "N162 2.06, N144 2.06, N153 2.06, N135 2.06", "N162": "C163 1.44, C161 1.45, Zr133 2.06"}, "bader_charges_e": {"Zr133": 2.36, "N162": -1.26}, "homo_lumo_gap_eV": {"r²SCAN+rVV10": 4.14}}, "the bound molecule": {"bonded_neighbours_Å": {"Ru91": "O108 1.91, O111 1.96, O113 2.00, O81 2.01, O117 2.25, N162 2.06", "O111": "Ru91 1.96, Ru118 1.97, Zr133 2.17", "Zr133": "N144 2.03, N153 2.09, N135 2.16, N162 2.28, O111 2.17", "N162": "C163 1.47, C161 1.47, Ru91 2.06, Zr133 2.28"}, "bader_charges_e": {"Ru91": 1.74, "O111": -1.07, "Zr133": 2.4, "N162": -1.12, "sum over the atoms from the gas": 0.65}, "moments_muB": {"cell": -5.09, "Ru91": -1.22, "O111": -0.05, "Zr133": -0.01, "N162": -0.01}, "work_function_eV": 4.17, "dipole_e_Å": 0.95}}, "vibrations": {"method": "r²SCAN+rVV10, harmonic, with imaginary wavenumbers written as negative", "moving_atoms": "C8H24N4OZr", "zero_point_energy_less_the_reactants_eV": 0.18, "wavenumbers_per_cm": [3133, 3119, 3110, 3095, 3091, 3083, 3074, 3071, 3058, 3047, 3047, 3020, 3001, 2994, 2990, 2984, 2979, 2972, 2968, 2959, 2938, 2934, 2931, 2923, 1509, 1507, 1506, 1504, 1491, 1489, 1488, 1485, 1482, 1478, 1473, 1472, 1468, 1458, 1455, 1451, 1448, 1447, 1444, 1440, 1430, 1425, 1421, 1416, 1272, 1262, 1245, 1233, 1169, 1158, 1154, 1148, 1147, 1145, 1138, 1135, 1094, 1091, 1089, 1087, 1071, 1070, 1036, 1029, 965, 945, 918, 903, 547, 541, 534, 525, 509, 497, 478, 450, 406, 367, 341, 327, 310, 305, 297, 295, 289, 283, 279, 268, 261, 258, 250, 237, 225, 219, 192, 186, 162, 147, 130, 122, 113, 103, 90, 86, 84, 71, 64, 47, 38, 27]}, "positions_Å": "O81 7.68 1.37 14.25; Ru91 9.25 2.61 14.08; O108 7.91 3.92 13.74; O111 10.49 1.19 14.59; O113 10.98 3.58 13.83; O117 8.90 2.13 11.91; Ru118 12.24 1.98 14.14; Zr133 10.74 1.49 16.73; C134 13.94 1.77 16.58; N135 12.65 2.36 16.20; C136 12.66 3.80 16.51; H137 13.96 0.71 16.35; H138 14.75 2.26 16.04; H139 14.10 1.92 17.66; H140 12.95 3.96 17.55; H141 11.68 4.24 16.33; H142 13.36 4.32 15.86; C143 11.82 -1.11 17.62; N144 10.77 -0.54 16.80; C145 9.99 -1.54 16.10; H146 12.54 -1.69 17.03; H147 12.38 -0.31 18.14; H148 11.41 -1.77 18.40; H149 9.22 -1.07 15.48; H150 9.48 -2.22 16.80; H151 10.61 -2.17 15.44; C152 10.62 3.21 19.38; N153 10.53 1.91 18.77; C154 10.05 0.94 19.74; H155 10.97 3.97 18.68; H156 11.32 3.20 20.23; H157 9.65 3.55 19.78; H158 9.94 -0.05 19.29; H159 10.74 0.86 20.60; H160 9.07 1.24 20.15; C161 7.97 2.33 16.76; N162 9.12 2.97 16.10; C163 9.07 4.41 16.37; H164 8.03 1.24 16.70; H165 7.95 2.64 17.81; H166 7.03 2.62 16.28; H167 9.84 4.94 15.80; H168 8.10 4.81 16.07; H169 9.21 4.60 17.44"}, "notes_on_the_binding": ["In optB88-vdW the atoms' moments differ much from r²SCAN+rVV10's in the surface alone and the bound molecule.", "In rev-vdW-DF2 the atoms' moments differ much from r²SCAN+rVV10's in the surface alone and the bound molecule.", "In RPBE the atoms' moments differ much from r²SCAN+rVV10's in the surface alone and the bound molecule."], "reactions": [{"sort": "exchange of its NMe₂ with the face's O–H", "equation": "O–H* + Zr(NMe₂)₄ → O–Zr(NMe₂)₃* + HNMe₂", "reacting_bonds": {"where_the_path's_search_began": "at an O atom bonded to two Ru, with the proton of a neighbour, an OH bonded to two Ru", "bonds_to_form": ["H131–N135", "Zr133–O111"], "bonds_to_break": ["O130–H131"], "bonds_free_to_break_or_stay": ["Zr133–N135"]}, "outcome": "One saddle was found on the path. The product has a lower form, which a learned potential found and DFT relaxed, and the way to it wasn't calculated.", "values": [{"quantity": "barrier, from the bound molecule to the highest saddle", "eV": {"r²SCAN+rVV10": 0.15, "optB88-vdW": 0.18, "rev-vdW-DF2": 0.16, "RPBE": 0.4}, "agreement": "The slab's 3 methods with dispersion span 0.03 eV, or 20% of r²SCAN+rVV10's value."}, {"quantity": "energy of the highest saddle, from the reactants apart", "eV": {"r²SCAN+rVV10": -3.73, "optB88-vdW": -3.3, "rev-vdW-DF2": -2.94, "RPBE": 0.01}, "agreement": "The slab's 3 methods with dispersion agree on the sign, and span 0.79 eV, or 21% of r²SCAN+rVV10's value."}, {"quantity": "reaction energy with all the products on the surface, from the reactants apart", "eV": {"r²SCAN+rVV10": -4.14, "optB88-vdW": -3.74, "rev-vdW-DF2": -3.35, "RPBE": -0.48}, "agreement": "The slab's 3 methods with dispersion agree on the sign, and span 0.79 eV, or 19% of r²SCAN+rVV10's value. RPBE, without dispersion, has the same sign as r²SCAN+rVV10."}, {"quantity": "reaction energy with the by-product in the gas, from the reactants apart", "eV": {"r²SCAN+rVV10": -2.65, "optB88-vdW": -2.35, "rev-vdW-DF2": -2.11, "RPBE": -0.39}, "agreement": "The slab's 3 methods with dispersion agree on the sign, and span 0.54 eV, or 20% of r²SCAN+rVV10's value. RPBE, without dispersion, has the same sign as r²SCAN+rVV10."}, {"quantity": "the same, with the product in its settled form", "eV": {"r²SCAN+rVV10": -2.76, "optB88-vdW": -2.43, "rev-vdW-DF2": -2.18, "RPBE": -0.34}, "agreement": "The slab's 3 methods with dispersion agree on the sign, and span 0.58 eV, or 21% of r²SCAN+rVV10's value. RPBE, without dispersion, has the same sign as r²SCAN+rVV10."}, {"quantity": "desorption energy of the by-product, which includes the surface's relaxation afterwards, with no barrier searched for", "eV": {"r²SCAN+rVV10": 1.49, "optB88-vdW": 1.38, "rev-vdW-DF2": 1.24, "RPBE": 0.09}, "agreement": "The slab's 3 methods with dispersion agree on the sign, and span 0.25 eV, or 17% of r²SCAN+rVV10's value. RPBE, without dispersion, has the same sign as r²SCAN+rVV10."}], "notes": ["In the potential, 2 of the 34 paths that were found reached the product with no saddle.", "In optB88-vdW the atoms' moments differ much from r²SCAN+rVV10's in the surface before the step, the path's start, the saddle, the path's end, the surface after the step and the settled product.", "In rev-vdW-DF2 the atoms' moments differ much from r²SCAN+rVV10's in the surface before the step, the path's start, the saddle, the path's end, the surface after the step and the settled product.", "In RPBE the atoms' moments differ much from r²SCAN+rVV10's in the surface before the step, the path's start, the saddle, the path's end, the surface after the step and the settled product."], "states": [{"state": "the path's start", "is": "a minimum", "energy_eV": -3.88, "lengths_Å": {"H131–N135": 2.62, "Zr133–O111": 2.18, "O130–H131": 0.97, "Zr133–N135": 2.03}, "bonded_neighbours_Å": {"O111": "Ru91 1.96, Ru118 1.97, Zr133 2.18", "O130": "H131 0.97, Ru118 2.05, Ru94 2.11", "H131": "O130 0.97", "Zr133": "N135 2.03, N144 2.09, N153 2.16, N162 2.27, O111 2.18, C161 2.89", "N135": "C136 1.45, C134 1.45, Zr133 2.03"}, "bader_charges_e": {"O111": -1.07, "O130": -1.06, "H131": 0.59, "Zr133": 2.41, "N135": -1.25, "sum over the atoms from the gas": 0.65}, "moments_muB": {"cell": -5.02, "O111": -0.05, "O130": 0.01, "H131": 0.0, "Zr133": -0.01, "N135": 0.0}, "work_function_eV": 4.16, "dipole_e_Å": 0.96, "other_bonds_since_the_reactants": "Ru91–N162, O108–Ru121 and Ru118–N153 formed, and O87–Ru121 parted"}, {"state": "the saddle", "is": "a saddle", "energy_eV": -3.73, "lengths_Å": {"H131–N135": 1.4, "Zr133–O111": 2.06, "O130–H131": 1.15, "Zr133–N135": 2.18}, "angles_deg": {"O130–H131–N135": 170, "Zr133–N135–H131": 92, "N135–Zr133–O111": 77}, "imaginary_wavenumber_per_cm": 724, "bonded_neighbours_Å": {"O111": "Ru91 1.97, Ru118 2.02, Zr133 2.06", "O130": "H131 1.15, Ru118 1.96, Ru94 2.05", "H131": "O130 1.15", "Zr133": "O111 2.06, N144 2.06, N153 2.14, N135 2.18, N162 2.31", "N135": "C134 1.46, C136 1.47, Zr133 2.18"}, "bader_charges_e": {"O111": -1.07, "O130": -1.01, "H131": 0.56, "Zr133": 2.39, "N135": -1.21}, "moments_muB": {"cell": -5.66, "O111": -0.08, "O130": 0.02, "H131": 0.0, "Zr133": -0.02, "N135": 0.0}, "work_function_eV": 3.99, "dipole_e_Å": 1.11, "other_bonds_since_the_reactants": "Ru91–N162, O108–Ru121 and Ru118–N153 formed, and O87–Ru121 parted"}, {"state": "the path's end", "is": "a minimum", "energy_eV": -4.14, "lengths_Å": {"H131–N135": 1.03, "Zr133–O111": 2.02, "O130–H131": 1.89, "Zr133–N135": 2.35}, "bonded_neighbours_Å": {"O111": "Ru91 2.00, Ru118 2.04, Zr133 2.02", "O130": "Ru118 1.88, Ru94 1.97", "H131": "N135 1.03", "Zr133": "O111 2.02, N144 2.06, N153 2.14, N162 2.24, N135 2.35, C145 2.84", "N135": "H131 1.03, C134 1.47, C136 1.48, Zr133 2.35"}, "bader_charges_e": {"O111": -1.08, "O130": -0.88, "H131": 0.45, "Zr133": 2.39, "N135": -1.15}, "moments_muB": {"cell": -5.65, "O111": -0.06, "O130": 0.01, "H131": 0.0, "Zr133": -0.02, "N135": 0.0}, "work_function_eV": 3.7, "dipole_e_Å": 1.37, "other_bonds_since_the_reactants": "Ru91–N162, O108–Ru121 and Ru118–N153 formed, and O87–Ru121 parted"}, {"state": "the surface after the step", "is": "a minimum", "lengths_Å": {"Zr133–O111": 1.94}, "bonded_neighbours_Å": {"O111": "Zr133 1.94, Ru91 2.06, Ru118 2.07", "O130": "Ru118 1.84, Ru94 1.95", "Zr133": "O111 1.94, N144 2.03, N153 2.17, N162 2.17"}, "bader_charges_e": {"O111": -1.05, "O130": -0.8, "Zr133": 2.3}, "moments_muB": {"cell": -5.6, "O111": -0.02, "O130": 0.02, "Zr133": -0.01}, "work_function_eV": 3.99, "cell's_moment_by_method_muB": {"r²SCAN+rVV10": 5.6, "rev-vdW-DF2": 1.1, "optB88-vdW": 1.6, "RPBE": 2.2}, "dipole_e_Å": 1.11, "other_bonds_since_the_reactants": "Ru91–N162, O108–Ru121 and Ru118–N153 formed, and O87–Ru121 parted"}, {"state": "the leaving gas", "is": "a molecule of C₂H₇N", "lengths_Å": {"H131–N135": 1.01}, "bonded_neighbours_Å": {"H131": "N135 1.01", "N135": "H131 1.01, C134 1.45, C136 1.45"}, "bader_charges_e": {"H131": 0.34, "N135": -1.03}, "homo_lumo_gap_eV": {"r²SCAN+rVV10": 5.15}}, {"state": "the settled product", "bonded_neighbours_Å": {"O111": "Zr133 1.95, Ru91 2.05, Ru118 2.05", "O130": "Ru118 1.85, Ru94 1.95", "Zr133": "O111 1.95, N144 2.03, N162 2.16, N153 2.17, C161 2.82, C145 2.87"}, "bader_charges_e": {"O111": -1.05, "O130": -0.81, "Zr133": 2.29}, "moments_muB": {"cell": -5.64, "O111": -0.02, "O130": 0.02, "Zr133": -0.01}, "work_function_eV": 4.03, "dipole_e_Å": 1.08}], "vibrations_at_its_top": {"method": "r²SCAN+rVV10, harmonic, with imaginary wavenumbers written as negative", "moving_atoms": "C8H25N4OZr", "zero_point_energy_less_the_reactants_eV": 0.07, "wavenumbers_per_cm": [3150, 3132, 3127, 3085, 3084, 3066, 3066, 3063, 3062, 3050, 3047, 3042, 3027, 2992, 2989, 2984, 2980, 2974, 2971, 2970, 2967, 2960, 2930, 2914, 1521, 1512, 1506, 1503, 1499, 1491, 1487, 1483, 1481, 1479, 1474, 1472, 1469, 1463, 1458, 1452, 1449, 1448, 1446, 1442, 1440, 1430, 1423, 1421, 1414, 1340, 1273, 1252, 1246, 1231, 1182, 1159, 1157, 1145, 1145, 1139, 1134, 1126, 1094, 1091, 1085, 1085, 1077, 1058, 1033, 1025, 951, 935, 923, 905, 625, 575, 551, 528, 517, 500, 491, 477, 467, 434, 364, 338, 317, 310, 296, 289, 282, 276, 274, 269, 255, 240, 232, 227, 221, 204, 202, 194, 182, 153, 133, 130, 120, 106, 95, 87, 78, 72, 60, 48, 45, 33, -706]}, "positions_Å": {"the saddle": "Ru91 9.26 2.62 14.05; Ru94 13.29 -0.25 12.35; O111 10.47 1.14 14.48; Ru118 12.28 1.98 14.14; O130 12.97 0.16 14.33; H131 12.29 -0.34 15.10; Zr133 10.84 1.34 16.50; C134 12.12 -1.44 17.14; N135 11.38 -0.73 16.09; C136 10.54 -1.66 15.34; H137 11.43 -1.98 17.81; H138 12.81 -2.17 16.70; H139 12.70 -0.74 17.75; H140 11.13 -2.48 14.92; H141 10.07 -1.12 14.51; H142 9.76 -2.10 15.97; C143 9.42 -0.05 19.06; N144 10.26 0.95 18.44; C145 10.61 2.03 19.33; H146 8.48 0.38 19.43; H147 9.17 -0.83 18.35; H148 9.92 -0.52 19.92; H149 11.21 2.79 18.81; H150 11.21 1.68 20.19; H151 9.73 2.54 19.74; C152 14.00 1.75 16.59; N153 12.71 2.35 16.22; C154 12.74 3.78 16.55; H155 14.02 0.69 16.34; H156 14.17 1.88 17.67; H157 14.81 2.25 16.05; H158 11.80 4.27 16.28; H159 12.94 3.92 17.62; H160 13.53 4.28 15.98; C161 7.99 2.40 16.73; N162 9.21 2.92 16.09; C163 9.28 4.36 16.40; H164 7.91 1.31 16.63; H165 8.02 2.64 17.80; H166 7.09 2.84 16.29; H167 10.03 4.86 15.79; H168 8.31 4.83 16.18; H169 9.51 4.51 17.46", "the surface after the step": "Ru91 9.24 2.63 14.04; Ru94 13.30 -0.25 12.35; O111 10.44 0.97 14.27; Ru118 12.28 1.90 14.12; O130 12.99 0.20 14.23; Zr133 10.48 1.39 16.16; C143 9.38 -1.53 16.89; N144 9.89 -0.22 17.25; C145 10.07 -0.03 18.68; H146 8.39 -1.71 17.34; H147 9.27 -1.61 15.81; H148 10.06 -2.33 17.22; H149 10.47 0.98 18.89; H150 10.78 -0.75 19.11; H151 9.12 -0.12 19.23; C152 13.47 1.17 16.80; N153 12.51 2.14 16.25; C154 12.92 3.49 16.63; H155 13.15 0.14 16.60; H156 13.56 1.32 17.88; H157 14.46 1.29 16.34; H158 12.35 4.24 16.08; H159 12.78 3.64 17.70; H160 13.98 3.64 16.39; C161 7.87 2.88 16.73; N162 9.19 3.14 16.11; C163 9.52 4.55 16.33; H164 7.59 1.83 16.65; H165 7.91 3.18 17.78; H166 7.10 3.48 16.23; H167 10.41 4.83 15.78; H168 8.70 5.19 15.99; H169 9.68 4.73 17.40"}}, {"sort": "scission of one of its C–H bonds", "equation": "Zr(NMe₂)₄ → C₈H₂₃N₄Zr* + H*, by C–H scission", "reacting_bonds": {"where_the_path's_search_began": "at a C bonded to three H and one N, with the molecule's H brought to an O atom bonded to two Ru, and its C to a Ru atom bonded to four O", "bonds_to_form": ["H138–O122"], "bonds_to_break": ["C134–H138"], "pairs_that_the_search_drew_together": ["C134–Ru76"]}, "outcome": "One saddle was found on the path.", "doubts": ["Some of these results are doubtful; see the notes after them."], "values": [{"quantity": "barrier, from the bound molecule to the highest saddle", "eV": {"r²SCAN+rVV10": 1.51, "optB88-vdW": 1.54, "rev-vdW-DF2": 1.55, "RPBE": 1.58}, "agreement": "The slab's 3 methods with dispersion span 0.04 eV, or 3% of r²SCAN+rVV10's value."}, {"quantity": "energy of the highest saddle, from the reactants apart", "eV": {"r²SCAN+rVV10": -2.37, "optB88-vdW": -1.94, "rev-vdW-DF2": -1.55, "RPBE": 1.18}, "agreement": "The slab's 3 methods with dispersion agree on the sign, and span 0.82 eV, or 35% of r²SCAN+rVV10's value. RPBE, without dispersion, has the opposite sign to r²SCAN+rVV10."}, {"quantity": "reaction energy with all the products on the surface, from the reactants apart", "eV": {"r²SCAN+rVV10": -4.05, "optB88-vdW": -3.48, "rev-vdW-DF2": -3.0, "RPBE": -0.22}, "agreement": "The slab's 3 methods with dispersion agree on the sign, and span 1.05 eV, or 26% of r²SCAN+rVV10's value. RPBE, without dispersion, has the same sign as r²SCAN+rVV10."}], "notes": ["In optB88-vdW the atoms' moments differ much from r²SCAN+rVV10's in the surface before the step, the path's start, the saddle and the path's end.", "In rev-vdW-DF2 the atoms' moments differ much from r²SCAN+rVV10's in the surface before the step, the path's start, the saddle and the path's end.", "In RPBE the atoms' moments differ much from r²SCAN+rVV10's in the surface before the step, the path's start, the saddle and the path's end."], "states": [{"state": "the saddle", "is": "a saddle", "energy_eV": -2.37, "lengths_Å": {"H138–O122": 1.31, "C134–H138": 1.5, "C134–Ru76": 2.54}, "angles_deg": {"C134–H138–O122": 172}, "imaginary_wavenumber_per_cm": 1421, "bonded_neighbours_Å": {"Ru76": "H138 1.74, O101 1.97, O104 1.98, O122 2.04, O95 2.13, C134 2.54, Ru65 2.65", "O122": "Ru82 1.92, Ru76 2.04", "C134": "H139 1.08, H137 1.09, N135 1.34, Ru76 2.54", "H138": "Ru76 1.74"}, "bader_charges_e": {"Ru76": 1.06, "O122": -0.94, "C134": 0.39, "H138": 0.3, "sum over the atoms from the gas": 1.18}, "moments_muB": {"cell": -6.83, "Ru76": -0.19, "O122": -0.04, "C134": 0.0, "H138": 0.0}, "work_function_eV": 4.27, "dipole_e_Å": 0.87, "other_bonds_since_the_reactants": "O111–Zr133, Ru118–N162 and O130–Zr133 formed"}, {"state": "the path's end", "is": "a minimum", "energy_eV": -4.05, "lengths_Å": {"H138–O122": 0.97, "C134–H138": 2.97, "C134–Ru76": 2.56}, "bonded_neighbours_Å": {"Ru76": "O101 1.97, O104 1.98, O122 2.07, O95 2.13, Ru65 2.66", "O122": "H138 0.97, Ru82 2.00, Ru76 2.07", "C134": "H139 1.08, H137 1.09, N135 1.29", "H138": "O122 0.97"}, "bader_charges_e": {"Ru76": 1.03, "O122": -1.06, "C134": 0.57, "H138": 0.58, "sum over the atoms from the gas": 1.56}, "moments_muB": {"cell": -6.35, "Ru76": -0.08, "O122": 0.0, "C134": 0.0, "H138": 0.0}, "work_function_eV": 4.09, "dipole_e_Å": 1.02, "other_bonds_since_the_reactants": "O111–Zr133, Ru118–N162 and O130–Zr133 formed"}], "notes_on_the_results": {"doubts": ["The single point of the saddle, whose energy is the one used, lies 0.07 eV above the run that made its structure, so the two are probably in different electronic states.", "The program warned of the electronic state or energy of the saddle (lower energy magnetic state)."]}}], "other_sorts_that_were_searched": [{"sort": "scission of its Zr–NMe₂ bond", "equation": "Zr(NMe₂)₄ → Zr(NMe₂)₃* + NMe₂*", "outcome": "The potential ranked it behind those above, so DFT didn't follow it."}], "rates": {"about": "Rates are by transition-state theory, from each named method's energies on r²SCAN+rVV10's structures, with a value for each temperature. The spread is the range of the methods' logarithms. rev-vdW-DF2 and optB88-vdW are close kin, so their agreement shows little. Gases are ideal, with their translation, rigid rotation, symmetry number and spin. Calculated vibrations are r²SCAN+rVV10's harmonic ones, of the whole molecule and of the surface's light atoms that it engages. A small imaginary one counts as real, and any under 50 cm⁻¹ is raised to that. Estimated vibrations come from a rule of ours, which turns a gas's rigid motions into soft vibrations and is fitted to calculated ones, so their prefactors are only typical ones. On 919 calculated states, most of them outside that fit, it misses the free energy's thermal part by 12% on average (about 13-fold in a rate at 280 °C), and by far more with bulky ligands, so it's shifted to match a like calculated state where there is one. Every site is taken to cover 0.2 nm², to match the calculated one, to ignore its neighbours and to trap each molecule that strikes it while it's empty. Desorption follows from that by detailed balance. “At once” marks a constant over kT/h, about 10¹³ s⁻¹, where this theory fails and no spread is given. A reaction's rate is how fast an unreacted site is converted for good, if that were its only reaction. A product can fall back until its by-product leaves, or until a further step uses it up, which is assumed to take a second. Only the time that a site spends unreacted is counted, so a rate can exceed that step's. The rate includes the wait for a molecule, so it can't exceed the collisions, and methods that all reach that limit may still differ on the barrier. Tunnelling, other conformers and a weakly bound molecule's free gliding are left out, so the spread isn't the whole error. These are single steps on an ideal face, and not rates of growth.", "celsius": [150, 250, 350, 450], "gas_pressure_Pa": 10, "log10_collisions_with_a_site_per_second": [4.2, 4.1, 4.1, 4.1], "the_whole_molecule": {"vibrations": "calculated", "entropy_of_adsorption_J_per_mol_K_at_250_C_and_1_bar": -287, "desorption": {"log10_prefactor_per_second_at_250_C": 22.9, "arrhenius_activation_energy_eV_at_250_C": {"r²SCAN+rVV10": 3.7, "rev-vdW-DF2": 2.93, "optB88-vdW": 3.3}, "log10_rate_constant_per_second": {"r²SCAN+rVV10": [-21.2, -12.8, -7.1, -3.0], "rev-vdW-DF2": [-12.0, -5.3, -0.8, 2.5], "optB88-vdW": [-16.4, -8.9, -3.8, -0.1], "spread": [9.2, 7.5, 6.3, 5.5]}}, "log10_share_of_sites_taken_if_it_did_not_react": {"r²SCAN+rVV10": [0.0, 0.0, 0.0, 0.0], "rev-vdW-DF2": [0.0, 0.0, 0.0, 0.0], "optB88-vdW": [0.0, 0.0, 0.0, 0.0], "spread": [0.0, 0.0, 0.0, 0.0]}}, "reactions": [{"equation": "O–H* + Zr(NMe₂)₄ → O–Zr(NMe₂)₃* + HNMe₂", "vibrations": "calculated", "over_its_transition_state_from_the_bound_molecule": {"log10_prefactor_per_second_at_250_C": 12.8, "arrhenius_activation_energy_eV_at_250_C": {"r²SCAN+rVV10": 0.05, "rev-vdW-DF2": 0.06, "optB88-vdW": 0.08}, "log10_rate_constant_per_second": {"r²SCAN+rVV10": [12.2, 12.4, 12.4, 12.5], "rev-vdW-DF2": [12.2, 12.3, 12.4, 12.5], "optB88-vdW": [11.9, 12.1, 12.2, 12.3], "spread": [0.3, 0.3, 0.2, 0.2]}}, "log10_reverse_rate_constant_per_second": {"r²SCAN+rVV10": [10.0, 10.6, 11.0, 11.3], "rev-vdW-DF2": [10.1, 10.6, 11.0, 11.3], "optB88-vdW": [9.6, 10.3, 10.7, 11.1], "spread": [0.5, 0.3, 0.3, 0.2]}, "desorption_of_its_by_product": {"log10_prefactor_per_second_at_250_C": 17.9, "arrhenius_activation_energy_eV_at_250_C": {"r²SCAN+rVV10": 1.37, "rev-vdW-DF2": 1.12, "optB88-vdW": 1.26}, "log10_rate_constant_per_second": {"r²SCAN+rVV10": [1.6, 4.7, 6.8, 8.3], "rev-vdW-DF2": [4.5, 7.1, 8.8, 10.1], "optB88-vdW": [2.9, 5.8, 7.7, 9.1], "spread": [2.9, 2.4, 2.0, 1.8]}}, "log10_chance_that_a_colliding_molecule_reacts_before_it_leaves": {"r²SCAN+rVV10": [0.0, 0.0, 0.0, 0.0], "rev-vdW-DF2": [0.0, 0.0, 0.0, 0.0], "optB88-vdW": [0.0, 0.0, 0.0, 0.0], "spread": [0.0, 0.0, 0.0, 0.0]}, "log10_rate_per_site_per_second_if_it_were_the_only_reaction": {"r²SCAN+rVV10": [3.7, 4.1, 4.1, 4.1], "rev-vdW-DF2": [4.2, 4.1, 4.1, 4.1], "optB88-vdW": [4.2, 4.1, 4.1, 4.1], "spread": [0.5, 0.0, 0.0, 0.0]}}, {"equation": "Zr(NMe₂)₄ → C₈H₂₃N₄Zr* + H*, by C–H scission", "note": "By r²SCAN+rVV10 at 450 °C its product mostly falls back, so its rate rests on the assumed further step, and would be higher if that is quicker.", "vibrations": "calculated and estimated", "over_its_transition_state_from_the_bound_molecule": {"log10_prefactor_per_second_at_250_C": 12.8, "log10_rate_constant_per_second": {"r²SCAN+rVV10": [-3.9, -0.7, 1.5, 3.1], "rev-vdW-DF2": [-4.4, -1.1, 1.2, 2.8], "optB88-vdW": [-4.2, -1.0, 1.2, 2.9], "spread": [0.5, 0.4, 0.3, 0.3]}}, "log10_rate_per_site_per_second_if_it_were_the_only_reaction": {"r²SCAN+rVV10": [-3.9, -0.7, 1.3, 1.6], "rev-vdW-DF2": [-4.4, -1.2, -0.4, -0.4], "optB88-vdW": [-4.2, -1.0, 0.4, 0.4], "spread": [0.5, 0.5, 1.7, 2.0]}}]}, "notes_on_the_results": {"doubts": ["This is one patch of 1.6 nm², whose sites differ from each other and from other patches', and it has many forms of much the same energy. Its thickness and oxygen content were set, and not calculated. In r²SCAN+rVV10 some of its Ru have weak moments, which weren't checked against a measurement.", "The face has rearranged under the bound molecule, in that 1 of its Ru–O bonds parted. The binding includes that, and no barrier to it was searched for.", "In r²SCAN+rVV10 the sizes of the face's moments grow by 3 μB in all under the bound molecule, and the binding includes that change."]}, "run_times": ["placing of the adsorbate's starts, by geometry alone: 15 s on 4 vCPUs (Intel Xeon).", "relaxations with a learned potential, and not DFT, 2 runs (169 atoms): 3 to 73 s each on one shared H100.", "anneals by molecular dynamics, and relaxations with a learned potential, and not DFT, 3 runs (159 to 169 atoms): 45 to 74 s each on one shared H100.", "search for poses with the learned potential PET-MAD-S 1.6.0 and D3 (169 atoms): 2,515 s on 16 vCPUs (AMD EPYC).", "search for poses with the learned potential PET-OMat-S 1.0.0 and D3 (169 atoms): 1,870 s on 16 vCPUs (AMD EPYC).", "a run of the DFT code that needed more memory, 70 runs (132 to 169 atoms): 941 to 6,885 s each on 16 vCPUs (AMD EPYC, Intel Xeon).", "r²SCAN+rVV10 relaxation, with the learned potential PET-MAD choosing the steps, 8 runs (132 to 169 atoms): 566 to 3,015 s each on 32 vCPUs (AMD EPYC, Intel Xeon).", "r²SCAN+rVV10 single point, with a search for lower electronic states, 18 runs (132 to 169 atoms): 1,209 to 4,871 s each on 16 vCPUs (AMD EPYC, Intel Xeon).", "r²SCAN+rVV10 relaxation of a molecule in the DFT code, with the learned potential PET-MAD choosing the steps (37 atoms): 100 s on 16 vCPUs (Intel Xeon).", "r²SCAN+rVV10 single point of a molecule in the DFT code, with a search for lower electronic states (37 atoms): 50 s on 16 vCPUs (AMD EPYC).", "r²SCAN+rVV10 relaxation, with the learned potential PET-MAD choosing the steps, 7 runs (132 to 169 atoms): 89 to 192 s each on one H100.", "search for the step's paths with the learned potential PET-MAD and D3(BJ), 3 runs (169 atoms): 7,550 to 8,348 s each on 32 vCPUs (AMD EPYC, Intel Xeon).", "r²SCAN+rVV10 search for saddles and their ends in the DFT code, with the learned potential PET-MAD choosing the steps, 9 runs (169 atoms): 5,838 to 24,620 s each on 32 vCPUs (AMD EPYC, Intel Xeon).", "r²SCAN+rVV10 relaxation of a molecule in the DFT code, with the learned potential PET-MAD choosing the steps, 2 runs (10 atoms): 57 to 59 s each on 8 vCPUs (Intel Xeon).", "r²SCAN+rVV10 single point of a molecule in the DFT code, with a search for lower electronic states, 2 runs (10 atoms): 34 to 58 s each on 8 vCPUs (Intel Xeon).", "rev-vdW-DF2 single point, with a search for lower electronic states, 3 runs (132 to 169 atoms): 655 to 3,085 s each on 16 vCPUs (AMD EPYC, Intel Xeon).", "optB88-vdW single point, with a search for lower electronic states, 3 runs (132 to 169 atoms): 1,033 to 1,544 s each on 16 vCPUs (AMD EPYC, Intel Xeon).", "RPBE single point, with a search for lower electronic states, 3 runs (132 to 169 atoms): 593 to 1,269 s each on 16 vCPUs (AMD EPYC, Intel Xeon).", "rev-vdW-DF2 single point of a molecule in the DFT code, with a search for lower electronic states (37 atoms): 90 s on 16 vCPUs (Intel Xeon).", "optB88-vdW single point of a molecule in the DFT code, with a search for lower electronic states (37 atoms): 89 s on 16 vCPUs (Intel Xeon).", "RPBE single point of a molecule in the DFT code, with a search for lower electronic states (37 atoms): 15 s on 16 vCPUs (AMD EPYC).", "rev-vdW-DF2 single point of a molecule in the DFT code, with a search for lower electronic states (10 atoms): 22 s on 8 vCPUs (Intel Xeon).", "optB88-vdW single point of a molecule in the DFT code, with a search for lower electronic states (10 atoms): 22 s on 8 vCPUs (Intel Xeon).", "RPBE single point of a molecule in the DFT code, with a search for lower electronic states (10 atoms): 14 s on 8 vCPUs (Intel Xeon).", "rev-vdW-DF2 single points on 4 structures in the DFT code, with a search for lower electronic states (169 atoms): 8,885 s on 16 vCPUs (Intel Xeon).", "optB88-vdW single points on 4 structures in the DFT code, with a search for lower electronic states (169 atoms): 4,311 s on 16 vCPUs (Intel Xeon).", "RPBE single points on 4 structures in the DFT code, with a search for lower electronic states (169 atoms): 2,451 s on 16 vCPUs (AMD EPYC).", "rev-vdW-DF2 single points on 3 structures in the DFT code, with a search for lower electronic states (169 atoms): 1,718 s on 16 vCPUs (AMD EPYC).", "optB88-vdW single points on 3 structures in the DFT code, with a search for lower electronic states (169 atoms): 1,986 s on 16 vCPUs (AMD EPYC).", "RPBE single points on 3 structures in the DFT code, with a search for lower electronic states (169 atoms): 2,430 s on 16 vCPUs (AMD EPYC).", "r²SCAN+rVV10 force constants by finite differences in the DFT code, 53 runs (132 to 169 atoms): 1,345 to 6,534 s each on 32 vCPUs (AMD EPYC, Intel Xeon).", "r²SCAN+rVV10 force constants by finite differences in the DFT code (37 atoms): 1,849 s on 16 vCPUs (AMD EPYC).", "r²SCAN+rVV10 force constants by finite differences in the DFT code (10 atoms): 488 s on 8 vCPUs (Intel Xeon)."]}